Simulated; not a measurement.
{"material": "amorphous Ge₃₇Te₅₀Se₁₃", "nominal_atomic_percent": {"Ge": 37.0, "Se": 13.0, "Te": 50.0}, "how_its_cells_were_made": "A learned potential (a NEP) cooled 6 melts of about 100 atoms (starting temperature 1200 K) at 0.7 K/ps, under 0.3 GPa, and another, PET-MAD, annealed them. VASP, in r²SCAN+rVV10 without spin, then relaxed each glass's atoms and volume at 0 K. The melts were cooled under a load, which was chosen to bring six trial glasses near their measured densities. So fast a quench leaves more disorder than a real glass has, and the composition may really crystallise or unmix.", "cells": 6, "density": {"method": "The volume that VASP's r²SCAN+rVV10 gave after the learned potential's quench.", "known_error": "It was about 4% under the measured density in 32 chalcogenide glasses and films.", "g_per_cm3": 5.25}, "thermal_conductivity": {"method": "Calculated by the harmonic theory of Allen and Feldman, in r²SCAN+rVV10 without spin, by our plane-wave PAW DFT code. That relaxed each cell's atoms again at its volume, to 0.003 eV/Å, and found its force constants by perturbation theory, at 300 eV and Γ. They were interpolated to 4×4×4 wavevectors, with the long-ranged forces of the Born charges. Those forces are left out in cells 1, 2 and 6, where the filled and empty levels at that k-point, which may be a defect's, lie within 0.5 eV, and the levels there are smeared by 0.05 eV. A mode's diffusivity sums its couplings to the others by the heat flux, and we gave that sum's delta function a Gaussian's standard deviation of 0.31 to 0.32 meV, which is four spacings of the lower half of the modes. The modes have Bose–Einstein statistics, and the structure is frozen at every temperature. Anharmonicity, the long free paths of sound waves, any electrons' heat and a film's interfaces are left out.", "known_error": "It usually reads low, and it failed its check on changes. For about 35 chalcogenide glasses and films at room temperature, it gave a median of about 0.75 of the measured value, and 0.6 to 1.15 for eight in ten. Most bulk selenides read about 0.7, as did Ge₂Sb₂Te₅, the best-measured film, while one laboratory's films and two Te-rich glasses mostly read high. It followed the changes among bulk Ge–Ga–Se glasses, but among like tellurides it did worse than assuming none. Other temperatures are unchecked, and many such glasses soften or crystallise below 600 K.", "numerical_tests": "In tests on about ten chalcogenide cells, another k-point moved the value at 300 K by up to 4%, and the recommended 500 eV by about 1% at most. Leaving out the Born charges' forces lowered it by 2 to 6%. VASP's force constants, with our own sum, gave 7% more in one cell. Twice the atoms moved GeSe₂'s by −1 ± 3%.", "cautions": ["Some of these results are doubtful; see the notes after them."], "at_300_k_w_per_m_k": 0.142, "its_standard_error_over_the_cells": 0.003, "by_cell_at_300_k_w_per_m_k": {"1": 0.157, "2": 0.138, "3": 0.136, "4": 0.138, "5": 0.141, "6": 0.139}, "thermal_diffusivity_at_300_k_mm2_per_s": 0.113, "by_temperature_w_per_m_k": {"100 K": 0.132, "150 K": 0.138, "200 K": 0.14, "250 K": 0.141, "300 K": 0.142, "400 K": 0.142, "500 K": 0.142, "600 K": 0.143}, "notes_on_the_results": {"cautions": ["In cell 5, some interpolated modes away from Γ are imaginary, and are left out."]}}, "minimum_thermal_conductivity": {"method": "Cahill and Pohl's formula, for comparison, with the speeds of sound from Voigt's averages of VASP's r²SCAN+rVV10 elastic constants. For those a learned potential proposed how the ions follow a strain.", "known_error": "It reads high. For about 35 chalcogenides, the value at 300 K was a median 1.3 times the measured one, and 1.1 to 2.1 for eight in ten. Such cells' Young's moduli average about 14% under the measured ones, so the speeds are probably a little low.", "longitudinal_and_transverse_speeds_km_per_s": [2.4, 1.31], "at_300_k_w_per_m_k": 0.27, "at_high_temperature_w_per_m_k": 0.28}, "thermodynamics": {"method": "Our harmonic sums over the same r²SCAN+rVV10 modes of our DFT code, at constant volume.", "known_error": "They weren't checked against measurements. They leave out anharmonicity, expansion, the glass transition and the configurational entropy.", "heat_capacity_j_per_g_k": {"100 K": 0.19, "150 K": 0.217, "200 K": 0.229, "250 K": 0.235, "300 K": 0.238, "400 K": 0.242, "500 K": 0.244, "600 K": 0.245}, "vibrational_entropy_at_300_k_j_per_k_and_mole_of_atoms": 45.2, "zero_point_energy_mev_per_atom": 21.9}, "vibrations": {"method": "Our sums over the same harmonic r²SCAN+rVV10 modes and Allen–Feldman diffusivities of our DFT code, with the cells pooled. A participation ratio is 1 where all atoms share a mode's energy equally.", "known_error": "They weren't checked against measurements. In four cells of various glasses, VASP's wavenumbers agreed within about 5 cm⁻¹ (root mean square). So small a cell describes the lowest band poorly, and overstates a localised mode's participation ratio.", "columns": ["per cent of the modes", "their mean diffusivity in mm²/s", "per cent of the conductivity at 300 K", "their mean participation ratio at Γ", "per cent of the infrared intensity at Γ, by the Born charges of cells 3, 4 and 5"], "by_wavenumber_per_cm": {"0 to 20": [2.4, 0.52, 11.5, 0.33, 0.6], "20 to 40": [10.0, 0.288, 26.2, 0.44, 3.0], "40 to 60": [14.0, 0.2, 25.4, 0.45, 4.7], "60 to 80": [14.6, 0.14, 18.5, 0.46, 6.4], "80 to 100": [11.3, 0.088, 9.0, 0.38, 7.2], "100 to 120": [5.6, 0.044, 2.2, 0.2, 6.5], "120 to 140": [5.8, 0.027, 1.4, 0.15, 7.1], "140 to 160": [6.9, 0.028, 1.7, 0.15, 8.3], "160 to 180": [6.0, 0.021, 1.1, 0.12, 8.0], "180 to 200": [4.5, 0.017, 0.6, 0.09, 12.3], "200 to 220": [6.8, 0.023, 1.3, 0.12, 12.0], "220 to 240": [5.8, 0.017, 0.8, 0.09, 11.7], "240 to 260": [2.9, 0.009, 0.2, 0.07, 6.1], "260 to 280": [2.5, 0.003, 0.1, 0.05, 4.0], "280 to 300": [0.9, 0.001, 0.0, 0.04, 2.1]}}, "dielectric_response": {"method": "Perturbation theory in r²SCAN+rVV10 by our DFT code, on one shifted k-point, with the ions' part from the harmonic modes at Γ. One soft mode can dominate that part in a cell, so these are medians over cells 3, 4 and 5.", "known_error": "These weren't checked against measurements, and defect levels in a quenched cell's gap can inflate them. In 99 chalcogenide cells the electronic constant was a median 6% above that of a method in VASP, and the static one 9%. In cells 3, 4 and 5, the program warned that the k-points may be too few for this response.", "electronic_dielectric_constant": 15.3, "static_dielectric_constant": 26.7, "mean_born_charges_e": {"Ge": 2.08, "Se": -2.05, "Te": -1.0}}, "run_times": ["r²SCAN+rVV10 relaxation, perturbation theory and Allen–Feldman sums in our DFT code, 3 runs (100 atoms): 992 to 2,657 s each on 16 vCPUs (AMD EPYC).", "r²SCAN+rVV10 relaxation, perturbation theory with a field and Allen–Feldman sums in our DFT code, 3 runs (100 atoms): 1,271 to 1,421 s each on 16 vCPUs (AMD EPYC)."]}